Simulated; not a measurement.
{"material": "P-6m2 MoC(11-20) on Fm-3m NiSi₂(111)", "family": "joints between two conductors", "design": {"substrate": "NiSi2", "film": "MoC", "fit": 1}, "method": "One abrupt interface between two stoichiometric slabs in vacuum, at 0 K, with the film strained to the substrate. Indices are on the axes of each space group's standard setting. Each crystal was relaxed beforehand in r²SCAN+rVV10 in VASP. The learned potential PET-MAD ranked its faces and endings, and with D3 chose the arrangement, and but for magnetic metals and some other magnets set the film's thinning and inner displacements and each slab's far face, which DFT holds as they are. r²SCAN+rVV10 in our DFT code (PAW, 480 eV, dipole correction) relaxed up to 6 Å on each side of the interface, and the same atoms of each slab alone, for up to three pairs of endings. The values are those of the pair with the highest work of separation less the cost of its two cuts, which is the potential's less what the bare slabs gain in DFT.", "check_against_measurements": {"summary": "The works were compared with published values for 30 pairs. The 6 pairs of solid elements, whose values rest on estimated surface energies, were 0.27 J/m² off (root mean square), but the 24 of a metal on a carbide, nitride or boride, mostly measured as liquid drops and then raised by 28% (the median by which the solid metals' calculated surface energies exceed their liquids' measured surface tensions), were 1.3 J/m² too high on average, and their differences hardly beat predicting none (1.15 against 1.26 J/m²). The work functions of 41 faces, nearly all of elements, were 0.31 eV off, and 0.11 eV too low on average. Works between other compounds, and the distance, are unchecked. About a fifth of the library was added after this comparison: most of its magnets, ordered alloys and semimetals, every crystal of over 24 atoms, and those with Pr, Nd or a noble gas.", "properties": {"work of separation": {"bar": "missed, with an error in a change of 1.18 J/m², against a bar of 0.45 and 1.44 for predicting no change", "least_change_taken_as_resolved": "1.45 J/m²"}, "contact potential": {"bar": "missed, with an error in a change of 0.41 eV, against a bar of 0.30 and 0.82 for predicting no change", "least_change_taken_as_resolved": "0.45 eV"}}}, "warnings": ["Nothing tests how far the two crystals would react in time, or whether this interface could be grown. Other faces, endings or oxygen contents can give very different values."], "substrate": {"formula": "NiSi2", "space_group": "Fm-3m", "lattice_lengths_A": [5.375, 5.375, 5.375], "face": "(111)", "cells_in_the_ending": 1, "outer_planes_before_relaxing": "Si, Ni at 0.8 Å, Si at 1.6 Å", "on_the_relaxed_bare_face": "each element's outermost atom lies at a depth of 0.0 Å for Si and 0.7 Å for Ni", "bare_work_function_eV": 4.66}, "film": {"formula": "MoC", "space_group": "P-6m2", "lattice_lengths_A": [2.909, 2.909, 2.82], "face": "(11-20)", "cells_in_the_ending": 1, "outer_planes_before_relaxing": "MoC, MoC at 1.5 Å, MoC at 2.9 Å", "on_the_relaxed_bare_face": "each element's outermost atom lies at a depth of 0.0 Å for Mo and 0.1 Å for C", "note": "The lattice lengths are the unstrained crystal's, and the bare levels the strained film's.", "bare_work_function_eV": 4.27}, "fit": "6 cells of MoC(11-20) on 7 of NiSi₂(111), with [1-10-3] along [2-31], in 87.6 Å² and 180 atoms; the film is strained by +2.9% and −0.2% in the plane and −0.9% along its normal", "values": {"work_of_separation_J_per_m2": 3.09, "shortest_distance_across_A": 1.83, "contact_potential_eV": -0.38}, "standard_errors": {}, "definitions": {"work_of_separation_J_per_m2": "The energy to part the interface into two relaxed slabs, with the film still strained.", "shortest_distance_across_A": "The shortest distance between an atom of the substrate and one of the film.", "contact_potential_eV": "The film's work function less the substrate's, on the bare faces that join."}, "search": ["the learned potential PET-MAD, with D3's dispersion, relaxed 32 placings, and has a work of separation of 3.41 J/m² for this one", "NiSi₂ ends, before relaxing and in one cell of its face, in Si, Ni at 0.8 Å, Si at 1.6 Å", "MoC ends, before relaxing and in one cell of its face, in MoC, MoC at 1.5 Å, MoC at 2.9 Å"], "other_endings": [], "bonding": "shortest distance across 1.83 Å (C–Si, the film's atom first); contacts within 1.17 times their covalent radii and 0.7 Å of both atoms' shortest: C–Si 6.9 per nm² at 1.83–2.13 Å, C–Ni 2.3 per nm² at 2.11–2.17 Å, Mo–Si 9.1 per nm² at 2.34–2.93 Å, Mo–Ni 4.6 per nm² at 2.68–3.07 Å", "structure": {"cell_A": [[-1.9, 9.874, 0.0], [-7.601, -6.582, 0.0], [0.0, 0.0, 35.84]], "symbols": "Si Ni Si Si Ni Si Si Ni Si Si Ni Si Si Ni Si Si Ni Si Si Ni Si Si Ni Si Si Ni Si Si Ni Si Si Ni Si Si Ni Si Si Ni Si Si Ni Si Si Ni Si Si Ni Si Si Ni Si Si Ni Si Si Ni Si Si Ni Si Si Ni Si Si Ni Si Si Ni Si Si Ni Si Si Ni Si Si Ni Si Si Ni Si Si Ni Si Mo C Mo C Mo C Mo C Mo C Mo C Mo C Mo C Mo C Mo C Mo C Mo C Mo C Mo C Mo C Mo C Mo C Mo C Mo C Mo C Mo C Mo C Mo C Mo C Mo C Mo C Mo C Mo C Mo C Mo C Mo C Mo C Mo C Mo C Mo C Mo C Mo C Mo C Mo C Mo C Mo C Mo C Mo C Mo C Mo C Mo C Mo C Mo C", "substrate_atoms": 84, "positions_from_the_learned_potential_A": [[-5.7, -1.09, 6.72], [-5.7, -3.29, 7.48], [-3.8, -2.19, 8.2], [-5.7, -3.29, 9.77], [-3.8, -2.19, 10.56], [-5.7, -1.1, 11.31], [-3.81, -2.2, 12.87], [-5.72, -1.09, 13.62], [-5.7, -3.3, 14.44], [-5.71, -1.08, 15.89], [-5.76, -3.34, 16.76], [-3.92, -2.14, 17.49], [-7.6, 2.2, 6.72], [-7.6, 0.0, 7.48], [-5.7, 1.1, 8.2], [-7.6, 0.0, 9.77], [-5.7, 1.1, 10.56], [-7.6, 2.2, 11.31], [-5.67, 1.11, 12.87], [-7.58, 2.22, 13.57], [-7.63, 0.03, 14.36], [-7.6, 2.22, 15.83], [-7.69, 0.17, 16.61], [-5.67, 0.98, 17.39], [-3.8, 2.2, 6.72], [-3.8, 0.0, 7.48], [-1.9, 1.1, 8.2], [-3.8, 0.0, 9.77], [-1.9, 1.1, 10.56], [-3.8, 2.2, 11.31], [-1.89, 1.07, 12.87], [-3.75, 2.21, 13.61], [-3.76, 0.01, 14.33], [-3.68, 2.16, 16.06], [-3.86, -0.05, 16.51], [-1.38, 1.14, 18.04], [-5.7, 5.49, 6.72], [-5.7, 3.3, 7.48], [-3.8, 4.39, 8.2], [-5.7, 3.29, 9.77], [-3.8, 4.39, 10.56], [-5.7, 5.49, 11.31], [-3.8, 4.39, 12.87], [-5.69, 5.5, 13.66], [-5.63, 3.28, 14.39], [-5.7, 5.46, 16.01], [-5.63, 3.24, 16.62], [-3.78, 4.24, 17.93], [-7.6, -4.38, 6.72], [-0.0, 0.0, 7.48], [-7.6, 4.39, 8.2], [-0.0, 0.0, 9.77], [-7.6, 4.39, 10.56], [-7.6, -4.39, 11.31], [-7.6, 4.41, 12.88], [-7.62, -4.38, 13.66], [-1.93, 9.84, 14.36], [-7.69, -4.47, 15.99], [-2.01, 9.73, 16.57], [-7.64, 4.25, 17.1], [-1.9, 5.49, 6.72], [-1.9, 3.3, 7.48], [-7.6, -2.19, 8.2], [-1.9, 3.29, 9.77], [-7.6, -2.19, 10.56], [-1.9, 5.49, 11.31], [-7.63, -2.2, 12.88], [-1.93, 5.48, 13.67], [-1.91, 3.31, 14.56], [-1.98, 5.53, 16.02], [-1.84, 3.31, 16.97], [-7.56, -1.94, 17.12], [-1.9, -1.09, 6.72], [-3.8, 6.59, 7.48], [-1.9, 7.68, 8.2], [-3.8, 6.58, 9.77], [-1.9, 7.68, 10.56], [-1.9, -1.1, 11.31], [-1.9, 7.67, 12.86], [-1.9, -1.16, 13.61], [-3.82, 6.57, 14.57], [-1.96, -1.24, 16.05], [-3.87, 6.41, 17.02], [-8.68, 1.7, 18.15], [-1.72, 2.11, 29.12], [-1.84, 0.08, 29.02], [-7.34, -2.77, 27.8], [-7.64, -4.95, 27.8], [-1.65, 2.16, 26.33], [-1.97, -0.04, 26.33], [-7.35, -2.78, 24.91], [-7.67, -4.97, 24.9], [-1.66, 2.16, 23.45], [-1.97, -0.04, 23.46], [-7.36, -2.76, 22.04], [-7.68, -4.96, 22.05], [-1.69, 2.15, 20.59], [-1.96, -0.04, 20.59], [-3.55, 0.49, 19.19], [-7.65, -4.98, 19.29], [-5.52, -1.18, 29.12], [-5.64, -3.21, 29.02], [-3.54, 0.53, 27.8], [-3.84, -1.65, 27.8], [-5.45, -1.13, 26.33], [-5.77, -3.33, 26.33], [-3.55, 0.51, 24.91], [-3.87, -1.68, 24.9], [-5.46, -1.13, 23.44], [-5.77, -3.31, 23.47], [-3.56, 0.51, 22.04], [-3.88, -1.68, 22.01], [-5.46, -1.11, 20.55], [-5.75, -3.26, 20.61], [-7.41, -2.91, 19.24], [-3.79, -1.64, 19.25], [-9.32, 3.21, 29.12], [-1.84, 7.76, 29.02], [-7.34, 4.91, 27.8], [-7.64, 2.73, 27.8], [-9.25, 3.26, 26.33], [-1.97, 7.64, 26.33], [-7.35, 4.9, 24.91], [-7.67, 2.71, 24.9], [-9.26, 3.25, 23.46], [-1.97, 7.63, 23.45], [-7.35, 4.91, 22.08], [-7.66, 2.69, 22.04], [-9.25, 3.25, 20.62], [-1.96, 7.62, 20.54], [-3.49, 8.21, 19.1], [-7.62, 2.75, 19.27], [-5.52, 6.5, 29.12], [-5.64, 4.47, 29.02], [-3.54, 8.21, 27.8], [-3.84, 6.02, 27.8], [-5.45, 6.55, 26.33], [-5.77, 4.35, 26.33], [-3.55, 8.19, 24.91], [-3.87, 6.0, 24.9], [-5.45, 6.55, 23.44], [-5.76, 4.36, 23.47], [-3.55, 8.19, 22.01], [-3.86, 6.0, 22.0], [-5.42, 6.56, 20.57], [-5.76, 4.4, 20.62], [-7.38, 4.92, 19.32], [-3.75, 6.06, 19.07], [-7.42, 1.01, 29.12], [-7.54, -1.02, 29.02], [-5.44, 2.72, 27.8], [-5.74, 0.54, 27.8], [-7.35, 1.07, 26.33], [-7.67, -1.13, 26.33], [-5.45, 2.71, 24.91], [-5.77, 0.51, 24.9], [-7.36, 1.06, 23.44], [-7.68, -1.13, 23.45], [-5.45, 2.71, 22.04], [-5.77, 0.5, 22.02], [-7.34, 1.05, 20.58], [-7.68, -1.15, 20.51], [-1.61, 5.98, 19.04], [-5.7, 0.64, 19.24], [-3.62, 4.3, 29.12], [-3.74, 2.27, 29.02], [-1.64, 6.01, 27.8], [-1.94, 3.83, 27.8], [-3.55, 4.36, 26.33], [-3.87, 2.16, 26.33], [-1.65, 6.0, 24.91], [-1.97, 3.81, 24.9], [-3.55, 4.36, 23.44], [-3.87, 2.16, 23.46], [-1.65, 5.99, 21.99], [-1.98, 3.82, 22.0], [-3.55, 4.37, 20.53], [-3.87, 2.16, 20.57], [-5.47, 2.76, 19.25], [-1.98, 3.81, 19.1]], "relaxed_positions_A": [[-5.7, -1.09, 6.72], [-5.7, -3.29, 7.48], [-3.8, -2.19, 8.2], [-5.7, -3.29, 9.77], [-3.8, -2.19, 10.56], [-5.7, -1.1, 11.31], [-3.8, -2.2, 12.86], [-5.71, -1.09, 13.61], [-5.69, -3.29, 14.43], [-5.7, -1.09, 15.91], [-5.74, -3.32, 16.7], [-3.91, -2.17, 17.53], [-7.6, 2.2, 6.72], [-7.6, 0.0, 7.48], [-5.7, 1.1, 8.2], [-7.6, 0.0, 9.77], [-5.7, 1.1, 10.56], [-7.6, 2.2, 11.31], [-5.66, 1.12, 12.89], [-7.57, 2.23, 13.6], [-7.61, 0.02, 14.38], [-7.56, 2.2, 15.89], [-7.64, 0.11, 16.63], [-5.62, 0.97, 17.43], [-3.8, 2.2, 6.72], [-3.8, 0.0, 7.48], [-1.9, 1.1, 8.2], [-3.8, 0.0, 9.77], [-1.9, 1.1, 10.56], [-3.8, 2.2, 11.31], [-1.88, 1.08, 12.88], [-3.73, 2.22, 13.62], [-3.74, 0.01, 14.35], [-3.66, 2.14, 16.08], [-3.82, -0.08, 16.54], [-1.4, 1.11, 18.08], [-5.7, 5.49, 6.72], [-5.7, 3.3, 7.48], [-3.8, 4.39, 8.2], [-5.7, 3.29, 9.77], [-3.8, 4.39, 10.56], [-5.7, 5.49, 11.31], [-3.79, 4.4, 12.87], [-5.67, 5.51, 13.66], [-5.62, 3.29, 14.44], [-5.67, 5.48, 16.02], [-5.57, 3.27, 16.7], [-3.79, 4.23, 18.03], [-7.6, -4.38, 6.72], [-0.0, 0.0, 7.48], [-7.6, 4.39, 8.2], [-0.0, 0.0, 9.77], [-7.6, 4.39, 10.56], [-7.6, -4.39, 11.31], [-7.6, 4.42, 12.9], [-7.63, -4.36, 13.67], [-1.93, 9.85, 14.36], [-7.7, -4.45, 16.02], [-1.95, 9.78, 16.58], [-7.61, 4.27, 17.12], [-1.9, 5.49, 6.72], [-1.9, 3.3, 7.48], [-7.6, -2.19, 8.2], [-1.9, 3.29, 9.77], [-7.6, -2.19, 10.56], [-1.9, 5.49, 11.31], [-7.62, -2.19, 12.88], [-1.92, 5.48, 13.68], [-1.91, 3.32, 14.6], [-1.95, 5.52, 16.05], [-1.83, 3.31, 17.03], [-7.53, -1.98, 17.2], [-1.9, -1.09, 6.72], [-3.8, 6.59, 7.48], [-1.9, 7.68, 8.2], [-3.8, 6.58, 9.77], [-1.9, 7.68, 10.56], [-1.9, -1.1, 11.31], [-1.88, 7.67, 12.87], [-1.89, -1.17, 13.61], [-3.79, 6.57, 14.62], [-1.91, -1.23, 16.06], [-3.84, 6.42, 17.04], [-8.72, 1.68, 18.16], [-1.76, 2.08, 29.19], [-1.88, 0.05, 29.09], [-7.38, -2.8, 27.86], [-7.68, -4.98, 27.87], [-1.69, 2.13, 26.4], [-2.01, -0.07, 26.4], [-7.39, -2.81, 24.98], [-7.71, -5.0, 24.97], [-1.7, 2.12, 23.53], [-2.01, -0.07, 23.53], [-7.4, -2.8, 22.11], [-7.7, -4.99, 22.12], [-1.72, 2.12, 20.66], [-1.99, -0.07, 20.65], [-3.6, 0.46, 19.25], [-7.67, -5.0, 19.32], [-5.56, -1.21, 29.19], [-5.68, -3.25, 29.09], [-3.58, 0.49, 27.86], [-3.88, -1.69, 27.87], [-5.49, -1.16, 26.4], [-5.81, -3.36, 26.4], [-3.59, 0.48, 24.98], [-3.91, -1.71, 24.97], [-5.49, -1.16, 23.52], [-5.8, -3.35, 23.54], [-3.59, 0.47, 22.1], [-3.91, -1.72, 22.08], [-5.5, -1.15, 20.61], [-5.78, -3.3, 20.69], [-7.43, -2.94, 19.33], [-3.8, -1.68, 19.29], [-9.36, 3.17, 29.19], [-1.88, 7.72, 29.09], [-7.38, 4.88, 27.86], [-7.68, 2.7, 27.87], [-9.29, 3.23, 26.4], [-2.01, 7.61, 26.4], [-7.39, 4.87, 24.98], [-7.71, 2.67, 24.97], [-9.29, 3.22, 23.53], [-2.01, 7.61, 23.53], [-7.39, 4.88, 22.14], [-7.7, 2.67, 22.11], [-9.28, 3.22, 20.68], [-2.0, 7.59, 20.62], [-3.53, 8.18, 19.19], [-7.67, 2.7, 19.31], [-5.56, 6.47, 29.19], [-5.68, 4.43, 29.09], [-3.58, 8.17, 27.86], [-3.88, 5.99, 27.87], [-5.49, 6.52, 26.4], [-5.81, 4.32, 26.4], [-3.59, 8.16, 24.98], [-3.91, 5.97, 24.97], [-5.49, 6.52, 23.52], [-5.8, 4.32, 23.54], [-3.59, 8.16, 22.08], [-3.9, 5.97, 22.06], [-5.47, 6.54, 20.63], [-5.8, 4.35, 20.66], [-7.43, 4.91, 19.37], [-3.76, 6.01, 19.12], [-7.46, 0.98, 29.19], [-7.58, -1.05, 29.09], [-5.48, 2.69, 27.86], [-5.78, 0.51, 27.87], [-7.39, 1.03, 26.4], [-7.71, -1.17, 26.4], [-5.49, 2.68, 24.98], [-5.81, 0.48, 24.97], [-7.39, 1.03, 23.53], [-7.71, -1.17, 23.53], [-5.48, 2.68, 22.11], [-5.81, 0.46, 22.08], [-7.39, 1.02, 20.67], [-7.72, -1.17, 20.61], [-1.64, 5.99, 19.14], [-5.74, 0.59, 19.3], [-3.66, 4.27, 29.19], [-3.78, 2.24, 29.09], [-1.68, 5.98, 27.86], [-1.98, 3.8, 27.87], [-3.59, 4.32, 26.4], [-3.91, 2.12, 26.4], [-1.69, 5.97, 24.98], [-2.01, 3.77, 24.97], [-3.59, 4.32, 23.52], [-3.91, 2.13, 23.54], [-1.69, 5.96, 22.08], [-2.02, 3.77, 22.07], [-3.59, 4.33, 20.6], [-3.91, 2.12, 20.65], [-5.53, 2.67, 19.32], [-2.02, 3.79, 19.14]], "largest_force_eV_per_A": 0.033}, "run_times": ["structure search with the learned potential PET-MAD and D3 (180 atoms): 220 s on 16 vCPUs (Intel Xeon).", "r²SCAN+rVV10 relaxation of a slab in our DFT code, 3 runs (84 to 180 atoms): 73 to 313 s each on 16 vCPUs (AMD EPYC, Intel Xeon).", "r²SCAN+rVV10 single point of a slab in our DFT code, 3 runs (84 to 180 atoms): 69 to 310 s each on 16 vCPUs (AMD EPYC, Intel Xeon)."]}